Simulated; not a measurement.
{"formula": "Ta2NbW", "space_group": "Fm-3m", "property": "Bader charges", "method": {"name": "r²SCAN, with Bader's analysis of the density", "program": "our DFT code", "known_error": "In our tests on over 100 crystals, our DFT code's and VASP's mean charges of an element differed by 0.01 e in the median, and by about 0.3 e at most, in perchlorates, where our DFT code's match a calculation with all the electrons."}, "notes": ["A Bader charge is not an oxidation state: in a salt it's usually smaller, and in an alloy it also counts how the atoms share the space.", "Our own script averages the atoms' charges, and gives any maximum of the density on a bond between two like atoms of a non-metal or metalloid to those atoms.", "Electrons between the atoms, as in an electride, count as an atom's unless the density has a maximum there.", "The values leave out spin–orbit coupling."], "values": {"mean_charges_e": {"Ta": 0.36, "Nb": 0.31, "W": -1.03}, "mean_basin_volumes_Å3": {"Ta": 16.4, "Nb": 15.8, "W": 20.8}}, "structure": {"cell": {"a": 6.523}, "sites": [["Ta", "8c", 0.25, 0.25, 0.25], ["Nb", "4a", 0, 0, 0], ["W", "4b", 0.5, 0.5, 0.5]], "relaxed_in": "r²SCAN", "starting_structure": "a calculated one from the Alexandria database"}, "ground_state": {"method": "r²SCAN", "program": "our DFT code", "energy_above_hull_meV_per_atom": 10, "magnetic_order": "none"}, "run_times": {"this_property": ["Our DFT code, r²SCAN single point with Bader charges (4 atoms, 15×15×15 k-mesh): 17 s on 4 vCPUs (AMD EPYC)."]}}